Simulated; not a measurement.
{"formula": "BaCu5GaP2", "space_group": "P4/mmm", "property": "optical response and colour of a metal", "method": {"name": "r²SCAN", "program": "dft", "known_error": "In our tests on 21 metals, its reflectance near 633 nm missed the measured one by 4 percentage points in the median, but by 19 to 28 in copper, TiN and AuAl₂, and in an earlier test by 38 in VN."}, "notes": ["The spectrum is that of independent particles, without local fields or spin–orbit coupling. The free electrons' damping isn't calculated, but taken as 0.1 eV. The transitions between bands are smeared by 0.1 eV, and their lifetimes, which would smooth peaks and dips, are left out.", "A reflectance is a flat surface's at normal incidence, and the colour is that of its mirror reflection in daylight. They and ε are means over polarisations. The film is free-standing and has that mean ε, and the sunlight is AM1.5G. The sphere is far smaller than the wavelength, and a value for a range is a mean over photon energy. The dip is the lowest clear local minimum from 390 to 750 nm, and its place is only rough.", "r²SCAN puts the filled d bands of Cu too high, so any transitions from them begin too low, in a true metal by some tenths of an eV.", "The lowest plasmon is taken as the first energy at which ε₁ rises through zero with an ε₂ under 2, or under 5 if that zero is sharp. The strongest peak of energy loss can lie far higher. Over 8 eV ε₁ often grazes zero, so the plasmon can be many eV wide, and another zero could have counted. Its energy hasn't been tested against measurement."], "structure": {"cell": {"a": 4.01, "c": 9.088}, "sites": [["Ba", "1a", 0, 0, 0], ["Cu", "1d", 0.5, 0.5, 0.5], ["Cu", "4i", 0, 0.5, 0.3266], ["Ga", "1b", 0, 0, 0.5], ["P", "2h", 0.5, 0.5, 0.2032]], "relaxed_in": "r²SCAN", "starting_structure": "a calculated one, made by putting other elements into a structure from the Materials Project or the Crystallography Open Database and relaxing it with the learned potential PET-OMat"}, "values": {"unscreened_plasma_energy_of_free_electrons_eV": 4.52, "least_unscreened_plasma_energy_over_polarisations_eV": 3.47, "polarisation_of_plasmon_and_onset": "across c", "lowest_plasmon_eV": 13.03, "interband_onset_eV": null, "reflectance_percent": {"450 nm": 40, "550 nm": 38, "633 nm": 41, "650 nm": 41}, "permittivity_at_633_nm": {"ε1": 1.9, "ε2": 12}, "dip_in_reflectance": {"wavelength_nm": 420, "reflectance_percent": 36}, "interband_ε2": {"0.5 eV": 11, "0.75 eV": 13, "1 eV": 16, "1.25 eV": 20, "1.5 eV": 11, "2 eV": 12, "3 eV": 9.5, "5 eV": 8.0}, "colour_CIELAB": {"L*": 68, "a*": 3, "b*": 0, "C*": 3}, "sunlight_absorbed_by_an_opaque_piece_percent": 51, "daylight_through_a_10_nm_film_percent": 40, "width_of_hyperbolic_range_eV": 0.0, "absorption_of_a_small_sphere_in_water_um2_per_um3": {"400 to 700 nm": 18, "700 to 1350 nm": 9.7}, "mean_interband_ε2_from_800_to_2500_nm": 14}, "ground_state": {"method": "r²SCAN", "program": "dft", "energy_above_hull_meV_per_atom": 0, "magnetic_order": "none"}, "notes_on_the_results": {"notes": ["The free electrons' plasma energy is 4.52 eV (5.0 across c and 3.5 along c). The plasmon is given for light polarised across c, where the crystal conducts best. That polarisation's ε₁ first rises through zero at 1.75 eV, but with an ε₂ of 8.3 that is too damped to count as a plasmon. The lowest zero that is sharp, or has little loss, is the plasmon at 13.03 eV.", "Up to 8 eV, the mean ε₂ of the transitions between bands has local peaks of 21 at 1.2 eV and 11 at 3.8 eV. For light polarised across c, the ε₂ of the transitions between bands is already over 1 at 0.3 eV, the lowest energy that is looked at, so no onset is given. A clear window, in which it stays under 1 just above the plasmon, is looked for only where the plasmon lies under 5 eV.", "At 633 nm, by axis, ε is 1.8 + 7.8i across c and 2.1 + 21i along c. Depending on the polarisation, it reflects 34% across c and 53% along c, a contrast of 19 points.", "The absorption of a small sphere of it in water has no strong, clear peak between 0.5 and 5 eV, but rises to 58 μm² per μm³ by 5 eV. The sphere's plasmon needs ε₁ near −3.5 and a small ε₂.", "From 0.73 eV to 1.75 eV, ε₁ is negative for one polarisation and positive for another, and that is the widest of several such stretches. But to count as hyperbolic it has to be larger in size than ε₂ in both, and no such range is 0.05 eV wide. Within that stretch it comes nearest at 0.97 eV, where ε is −9.6 + 16i across c and 12 + 20i along c."]}, "run_times": {"this_property": ["r²SCAN single point with independent-particle optics (9 atoms, 384 k-points, 192-point k-mesh for the optics, 116 bands, k·p interpolation between the k-points): 71 s on 4 vCPUs (AMD EPYC)."]}}